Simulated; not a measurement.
{"formula": "Ti2Nb4Si3C3", "space_group": "C2/c", "property": "orbital make-up of the electronic states", "method": {"name": "r²SCAN, with Löwdin's projections of the states", "program": "our DFT code", "known_error": "In our tests on 61 crystals, our DFT code and VASP agreed within 0.05 eV on a centre and 1 point on a share nine times in ten, but another choice of orbitals often changes a share by 10 to 60% of itself, and typically moves a centre by 0.1 eV, or by 0.3 for an early metal's d and 0.7 for a metal's p."}, "notes": ["Our DFT code projects the states on free atoms' orbitals, made orthogonal by Löwdin's method, and our own script averages over energy, so counts and shares are approximate.", "A shell's centre is the mean energy of the middle 80% of its filled states, over all its element's atoms, and its marks are the means around their 10% and 90% points. Its count includes its share of the bonds, so a formally empty shell has one too.", "Energies are from the Fermi level, and states are counted down to −17 eV. A shell may have gaps between its marks, so its centre is a mean and needn't be a level. Weight in a distant band can pull a mark far out, and the centre too.", "Densities of states are of both spins, and are converged to about 5%, except beside narrow peaks and in dips. Those at the Fermi level are averaged over about 0.1 eV, so beside a steep edge they take in its tail.", "The rest of the states lies in shells that aren't named, such as most elements' outer s, or in no orbital, as between the atoms. Most metals' empty p shells aren't projected on, so their neighbours' counts and shares take in part of that weight."], "values": {"filled_shells": {"Ti 3d": {"electrons_per_atom": 2.9, "centre_eV": -2.83, "lower_mark_eV": -7.1, "upper_mark_eV": -0.5}, "Nb 4d": {"electrons_per_atom": 4.2, "centre_eV": -3.43, "lower_mark_eV": null, "upper_mark_eV": -0.7}, "Si 3p": {"electrons_per_atom": 2.8, "centre_eV": -3.43, "lower_mark_eV": -7.0, "upper_mark_eV": -1.4}, "C 2p": {"electrons_per_atom": 3.2, "centre_eV": -4.33, "lower_mark_eV": -5.7, "upper_mark_eV": -2.9}}, "states_at_the_fermi_level_per_eV_per_atom": 0.46, "mean_states_per_eV_per_atom_in_ranges_from_the_fermi_level": {"−1.5 to 0 eV": 0.35, "−0.3 to 0 eV": 0.44, "0 to 0.3 eV": 0.38, "0 to 1.5 eV": 0.5}, "shares_at_the_fermi_level_percent": {"Nb 4d": 52, "Ti 3d": 28, "Si 3p": 13, "C 2p": 3, "the rest": 3}, "states_at_the_fermi_level_per_eV_per_atom_of_its_element": {"Ti 3d": 0.78, "Nb 4d": 0.73, "Si 3p": 0.24, "C 2p": 0.063}}, "structure": {"cell": {"a": 9.393, "b": 5.443, "c": 13.045, "beta": 103.88}, "sites": [["Ti", "8f", 0.0528, 0.0831, 0.9088], ["Nb", "8f", 0.1158, 0.4162, 0.0975], ["Nb", "8f", 0.2178, 0.4168, 0.4025], ["Si", "4e", 0, 0.6048, 0.25], ["Si", "8f", 0.1561, 0.0737, 0.2501], ["C", "4c", 0.25, 0.25, 0], ["C", "8f", 0.0821, 0.2461, 0.5]], "relaxed_in": "r²SCAN", "starting_structure": "a calculated one from the Open Quantum Materials Database"}, "ground_state": {"method": "r²SCAN", "program": "our DFT code", "energy_above_hull_meV_per_atom": 91, "magnetic_order": "none"}, "notes_on_the_results": {"notes": ["Part of Nb 4d lies far down, among the s bands, which pull its lower mark down to −8.2 eV, so that isn't given as a value.", "Within 1.5 eV of the Fermi level the density of states, per eV and atom and averaged over about 0.1 eV, is highest (0.63) at the upper end of that range. Within 1.5 eV of the Fermi level it is lowest (0.27) at −0.95 eV."]}, "run_times": {"this_property": ["Our DFT code, r²SCAN single point with density of states (24 atoms, 192 k-points, 1,176-point k-mesh for the density of states): 3.6 min on 16 vCPUs (Intel Xeon)."]}}